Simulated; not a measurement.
{"formula": "YFe2In", "space_group": "Pmma", "property": "magnetic moments under pressure", "method": {"name": "r²SCAN, from cells of slightly less and more volume with the shape and atoms relaxed, at 0 K", "program": "dft", "known_error": "In our tests of r²SCAN on three strongly magnetic metals, the net moment's fall with pressure was within 12% of the measured one in two of them, but three times too small in YFe₂, and in 29 crystals whose d ln m/d ln V was 1 or more, another meta-GGA found no magnetic order in half, and typically differed by a factor of two in the rest."}, "notes": ["The remaining notes are on the crystal's structure and ground state.", "r²SCAN puts the magnetic metals Cr, Fe and Co too low in energy beside many of their compounds, so one that has been made can seem unstable, most of all where that element is among its competing phases.", "r²SCAN can give a metal moments that are too large, or that the real one lacks, and can choose the wrong order."], "caution": "The crystal's structure or ground state is in some doubt; see the notes after the results.", "structure": {"cell": {"a": 5.081, "b": 4.051, "c": 7.317}, "sites": [["Y", "2e", 0.25, 0, 0.2988], ["Fe", "2b", 0, 0.5, 0], ["Fe", "2e", 0.25, 0, 0.9157], ["In", "2f", 0.25, 0.5, 0.6563]], "relaxed_in": "r²SCAN", "starting_structure": "a calculated one from the Open Quantum Materials Database"}, "values": {"log_moment_slope_with_log_volume": 0.68, "hydrostatic_bulk_modulus_GPa": 84.0}, "ground_state": {"method": "r²SCAN", "program": "dft", "energy_above_hull_meV_per_atom": 82, "magnetic_order": "ferromagnetic", "kind_of_order_is_decided_in_this_method": false}, "notes_on_the_results": {"notes": ["With 2% less and more volume (steps of 0.02 in ln V), and the shape and atoms relaxed, in the same magnetic order, the pressure changes by +1.75 and −1.61 GPa, which is a bulk modulus of 84.0 GPa. Each 1% of volume changes a by 0.32%, b by 0.27% and c by 0.40%.", "The integral of the spin density's size, which is 1.53 μB per atom, changes by −1.39% when squeezed and by +1.34% when stretched, so d ln m/d ln V is 0.68. The net moment changes by −0.068 and +0.065 μB per formula unit.", "The remaining notes are on the crystal's structure and ground state.", "The magnetic order is undecided, since the lowest states are too close to rank with confidence."]}, "run_times": {"this_property": ["r²SCAN relaxation in a fixed cell, 8 runs (8 atoms, 560 k-points, spin-polarised): from 19 s to 34 s (both of those: 3 steps) on 16 vCPUs, summing to 3.2 min."]}}